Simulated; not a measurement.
{"formula": "CaRh2GeSi", "space_group": "P4/nmm", "property": "band gap", "method": {"name": "HSE06, without phonons or spin–orbit coupling", "program": "dft", "known_error": "In our tests HSE06 closed several narrow gaps, of up to 0.3 eV, and an optical one of 0.75 eV. A zero can also be false where the real crystal has a lower symmetry."}, "structure": {"origin_choice": 2, "cell": {"a": 4.183, "c": 9.791}, "sites": [["Ca", "2c", 0.25, 0.25, 0.2499], ["Rh", "2a", 0.75, 0.25, 0], ["Rh", "2c", 0.25, 0.25, 0.6374], ["Ge", "2b", 0.75, 0.25, 0.5], ["Si", "2c", 0.25, 0.25, 0.8786]], "relaxed_in": "r²SCAN", "starting_structure": "a calculated one from the Open Quantum Materials Database"}, "values": {"band_gap_eV": 0.0}, "ground_state": {"method": "r²SCAN", "program": "dft", "energy_above_hull_meV_per_atom": 73, "band_gap_eV": 0.0, "magnetic_order": "none"}, "notes_on_the_results": {"notes": ["The remaining notes are on the crystal's structure and ground state.", "The crystal lies 73 meV per atom above another structure of this formula, one from OQMD in space group I4mm."]}, "run_times": {"this_property": ["HSE06 single point with band energies (10 atoms, 147 k-points, bands at 8 k-points): 33 s on 16 vCPUs (Intel Xeon)."]}}